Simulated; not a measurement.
{"material": "amorphous SiO₂/largely crystalline HfO₂ with an oxide layer of 75% Tb and 25% Ca", "family": "dipole layers between amorphous silica and largely crystalline hafnia", "design": {"dopant": "Tb", "codopant": "Ca", "share": 25}, "added_cations_1e14_per_cm2": {"Ca": 1.81, "Tb": 5.44}, "method": "Learned potentials made this structure. NEP89 quenched the two films, and PET-MAD relaxed them, and then, with every mass set to 25 u, melted the middle of the stack at 5000 K, held it at 3200 K for 4.5 ps, cooled it to 1400 K in 9 ps and then to 100 K, and relaxed it. r²SCAN in our DFT code at 500 eV (PAW, Γ point, dipole correction) then relaxed it for up to 12 steps, towards 0.12 eV/Å. Atoms tagged 0 stayed where the potentials put them, and those tagged 2 moved as one body. The undoped stacks' and crystalline oxides' values were calculated beforehand in our DFT code, with the same PAW files. A threshold shift is the vacuum step of a blank, which is the same stack with a layer of HfO₂, less this stack's. The learned potential is poor for open 4f shells, so it melted Y in place of Tb, and only the DFT relaxation tells the two apart. There Tb is trivalent, with its 4f electrons held in the core, so their levels are left out of the gap.", "check_against_measurements": "This method missed its check: for six elements, differences between mean shifts were 0.32 V off, where 0.25 was allowed and predicting no change gives 0.44. That supports a large change's direction, and not its size. The other quantities are unchecked. No measured shift was compared for Ca. No measured shift was compared for Tb.", "limits": "There is no silicon channel, gate metal or fixed charge, and the layer was put at the interface by hand. The potentials have no explicit long-range electrostatics. PET-MAD's energies favour large dipoles more than r²SCAN's do, so it probably exaggerates differences between layers. The slab's free faces can set its gap. The melt's height is fixed by an assumed volume for each oxide, which the added thickness mostly repeats.", "note": "This is one small glass. Its step scatters from glass to glass by 0.6 to 1.2 V, depending on the layer, so only the mean of many is a prediction. A state's shares are as our DFT code divides it among the atoms, and another division would give other shares.", "caution": "Some of these results are doubtful; see the notes after them.", "zero_of_the_shifts": "The blank only adds HfO₂ to HfO₂, which should shift nothing, yet its vacuum step lies 0.26 ± 0.05 V from that of the stack with no layer, for an unknown cause. So the zero of these shifts is unsure by about that much, and those from the blank were mostly more negative than the measured ones.", "threshold_shift_of_all_cells_V": {"mean": -0.544, "standard_error": 0.074, "cells": 127, "mean_from_the_stack_with_no_layer": -0.282}, "r2SCAN": {"vacuum_step_hafnia_less_silica_eV": -0.695, "slab_gap_eV": 3.879, "highest_filled_state_shares": {"Si": 0.0, "O": 0.95, "Hf": 0.04, "Tb": 0.0, "Ca": 0.01}, "lowest_empty_state_shares": {"Si": 0.0, "O": 0.45, "Hf": 0.55, "Tb": 0.0, "Ca": 0.0}, "threshold_shift_V": -0.845, "largest_force_left_eV_per_angstrom": 0.081, "dopants": {"Ca": {"effective_coordination_number": 4.68, "oxygen_bond_angstrom": 2.341, "share_of_its_oxygens_on_Si": 0.3, "share_of_its_oxygens_on_Hf": 0.7}, "Tb": {"effective_coordination_number": 5.2, "oxygen_bond_angstrom": 2.27, "share_of_its_oxygens_on_Si": 0.33, "share_of_its_oxygens_on_Hf": 0.67}}, "Si_O_Si_bridges": 44, "oxygens_on_one_Si": 8, "O_O_bonds": 0}, "structure_from_the_learned_potentials": {"cell_angstrom": [10.5, 10.5, 30.0], "elements": "Si O Si O O O O Si Si Si O Si Si O O O O O Si O O O Si Si O O Si O O Si Si O Si O O O O O Si O O Si O O O O O Si Si O O O O Si Si O O O O O O Si Si O O O O Si O Si O O O Hf Hf O Hf Hf O Hf Hf O O O O O O O O O Hf Hf Hf O O O O O O O Hf Hf Hf Hf O O O O Hf O O O Hf O O Hf O O O O O Hf O O O O O Hf O O O O Hf O Hf Hf Hf Hf O O O O O Hf Tb O Tb O O Tb O Tb O O Ca O O Ca Tb O O O Tb", "tags": "1111100100001101100111010101011000010011100001010010110000011100101110112221112112112111112221111212111212121111121222121121221211121111121112211111111111111111111", "positions_angstrom": [[6.347, 6.848, 9.923], [0.073, 8.824, 12.609], [1.724, 4.34, 10.902], [3.421, 1.207, 12.286], [7.26, 0.392, 10.139], [4.228, 0.771, 6.303], [3.615, 0.023, 8.657], [10.052, 6.137, 10.357], [8.544, 1.323, 6.419], [1.654, 8.799, 6.923], [7.317, 7.693, 6.4], [6.32, 3.353, 6.455], [3.936, 4.756, 15.341], [7.16, 3.25, 10.337], [10.498, 6.438, 8.844], [7.584, 3.992, 12.777], [0.459, 5.224, 16.99], [3.289, 8.769, 6.754], [4.272, 9.977, 7.272], [6.636, 8.375, 10.248], [1.048, 0.728, 13.004], [4.345, 7.88, 13.524], [1.027, 1.058, 6.134], [5.827, 2.978, 9.47], [3.034, 5.487, 8.32], [4.91, 1.892, 10.229], [7.544, 6.204, 7.043], [9.042, 4.903, 10.587], [8.376, 9.32, 8.283], [4.902, 1.225, 11.71], [7.25, 2.442, 13.324], [3.107, 3.1, 7.429], [0.102, 6.146, 7.264], [7.594, 2.522, 5.87], [7.888, 10.376, 6.003], [7.007, 2.629, 14.911], [9.104, 5.886, 6.736], [1.35, 9.315, 8.465], [1.875, 1.445, 11.856], [9.706, 10.198, 10.26], [9.369, 7.509, 10.84], [2.081, 4.222, 7.964], [1.308, 1.248, 7.74], [0.946, 4.78, 6.957], [2.177, 1.953, 5.356], [1.543, 3.057, 11.851], [8.712, 1.345, 8.063], [6.816, 9.673, 11.146], [7.343, 9.203, 7.003], [6.665, 4.953, 6.462], [5.819, 2.088, 12.686], [1.139, 9.95, 5.876], [5.455, 10.194, 11.795], [3.979, 5.473, 9.618], [8.544, 0.18, 9.187], [5.803, 9.532, 7.395], [6.145, 2.661, 7.933], [0.892, 7.412, 6.615], [7.179, 6.339, 8.621], [5.325, 5.195, 14.582], [1.407, 3.802, 9.388], [9.56, 9.04, 11.405], [2.012, 0.276, 8.851], [4.918, 3.121, 5.618], [3.206, 4.993, 10.954], [10.025, 1.533, 5.774], [1.741, 0.824, 10.339], [7.622, 4.512, 11.23], [5.116, 4.395, 9.368], [3.613, 2.255, 6.129], [4.737, 6.877, 9.724], [8.07, 9.292, 12.141], [2.065, 9.764, 22.795], [9.071, 8.093, 23.925], [0.332, 5.656, 22.317], [0.348, 3.742, 21.079], [9.083, 2.707, 21.678], [0.44, 0.547, 19.15], [9.081, 4.667, 22.823], [5.169, 7.387, 15.108], [5.843, 8.019, 20.168], [7.322, 6.848, 24.053], [3.749, 6.561, 20.435], [7.29, 3.819, 21.295], [5.57, 1.7, 23.5], [0.258, 8.897, 19.932], [7.663, 8.788, 19.63], [2.56, 4.878, 14.52], [5.741, 2.168, 19.598], [5.622, 10.041, 19.981], [3.812, 0.365, 23.332], [7.314, 0.364, 23.344], [5.569, 8.101, 23.919], [0.512, 6.279, 20.294], [3.817, 3.753, 21.31], [5.023, 7.674, 18.428], [6.889, 0.528, 17.552], [3.824, 9.287, 24.635], [4.008, 6.048, 16.42], [9.072, 1.697, 23.516], [0.613, 4.873, 15.098], [3.753, 9.152, 17.442], [4.082, 0.847, 19.594], [3.832, 5.659, 22.316], [5.457, 4.815, 18.961], [2.071, 1.701, 23.498], [8.52, 2.459, 19.668], [2.06, 7.194, 22.119], [7.341, 4.196, 19.143], [2.421, 4.435, 18.726], [9.058, 5.229, 19.083], [2.784, 8.73, 15.823], [2.092, 2.714, 21.651], [5.582, 4.673, 22.812], [7.371, 1.216, 21.54], [0.311, 0.363, 23.342], [5.562, 7.193, 22.113], [3.822, 6.846, 24.056], [8.48, 1.48, 13.072], [0.317, 9.283, 24.644], [3.153, 9.501, 19.643], [7.446, 0.596, 19.478], [7.311, 9.286, 24.644], [0.35, 2.454, 18.268], [2.081, 4.671, 22.814], [0.322, 6.842, 24.062], [9.158, 0.068, 18.555], [7.337, 5.657, 22.315], [2.331, 7.459, 18.232], [9.274, 7.654, 17.777], [4.025, 0.748, 17.555], [5.571, 9.766, 22.783], [3.85, 5.777, 18.505], [0.45, 2.84, 15.239], [0.433, 4.348, 18.798], [9.164, 7.304, 19.73], [5.553, 2.8, 21.767], [2.068, 8.096, 23.924], [3.962, 1.299, 21.595], [1.383, 10.32, 17.567], [0.174, 1.194, 21.436], [9.075, 7.19, 22.117], [9.065, 9.76, 22.798], [1.977, 7.933, 20.173], [0.726, 8.194, 16.794], [2.237, 1.699, 19.841], [9.24, 7.649, 14.071], [0.808, 5.645, 11.273], [5.468, 9.006, 16.293], [7.764, 9.073, 16.949], [7.222, 3.87, 17.182], [5.829, 2.189, 16.758], [6.722, 5.862, 11.162], [4.016, 3.338, 16.121], [2.225, 8.424, 13.629], [0.678, 7.143, 14.869], [7.251, 6.358, 20.351], [2.121, 2.136, 16.873], [7.436, 4.858, 15.203], [7.245, 7.206, 15.172], [9.329, 5.393, 14.328], [9.403, 9.449, 15.452], [10.022, 1.011, 14.435]]}, "structure_after_r2SCAN": {"cell_angstrom": [10.5, 10.5, 30.0], "elements": "Si O Si O O O O Si Si Si O Si Si O O O O O Si O O O Si Si O O Si O O Si Si O Si O O O O O Si O O Si O O O O O Si Si O O O O Si Si O O O O O O Si Si O O O O Si O Si O O O Hf Hf O Hf Hf O Hf Hf O O O O O O O O O Hf Hf Hf O O O O O O O Hf Hf Hf Hf O O O O Hf O O O Hf O O Hf O O O O O Hf O O O O O Hf O O O O Hf O Hf Hf Hf Hf O O O O O Hf Tb O Tb O O Tb O Tb O O Ca O O Ca Tb O O O Tb", "tags": "1111100100001101100111010101011000010011100001010010110000011100101110112221112112112111112221111212111212121111121222121121221211121111121112211111111111111111111", "positions_angstrom": [[6.338, 6.937, 9.892], [0.138, 9.01, 12.545], [1.752, 4.405, 10.878], [3.433, 1.282, 12.297], [7.263, 0.448, 10.109], [4.228, 0.771, 6.303], [3.615, 0.023, 8.657], [10.085, 6.222, 10.378], [8.544, 1.323, 6.419], [1.654, 8.799, 6.923], [7.317, 7.693, 6.4], [6.32, 3.353, 6.455], [3.842, 5.652, 15.428], [7.186, 3.362, 10.368], [10.498, 6.438, 8.844], [7.568, 4.27, 12.824], [0.423, 5.955, 17.039], [3.289, 8.769, 6.754], [4.272, 9.977, 7.272], [6.596, 8.463, 10.278], [1.047, 0.93, 13.065], [4.32, 8.606, 13.646], [1.027, 1.058, 6.134], [5.873, 3.046, 9.477], [3.034, 5.487, 8.32], [4.956, 1.999, 10.291], [7.544, 6.204, 7.043], [9.057, 5.017, 10.64], [8.376, 9.32, 8.283], [4.948, 1.385, 11.802], [7.119, 2.827, 13.539], [3.107, 3.1, 7.429], [0.102, 6.146, 7.264], [7.594, 2.522, 5.87], [7.888, 10.376, 6.003], [6.748, 3.308, 15.028], [9.104, 5.886, 6.736], [1.35, 9.315, 8.465], [1.892, 1.529, 11.85], [9.738, 10.281, 10.222], [9.421, 7.622, 10.78], [2.081, 4.222, 7.964], [1.308, 1.248, 7.74], [0.946, 4.78, 6.957], [2.177, 1.953, 5.356], [1.563, 3.132, 11.832], [8.712, 1.345, 8.063], [6.829, 9.772, 11.161], [7.343, 9.203, 7.003], [6.665, 4.953, 6.462], [5.775, 2.33, 12.794], [1.139, 9.95, 5.876], [5.562, 10.384, 11.894], [4.012, 5.508, 9.585], [8.544, 0.18, 9.187], [5.803, 9.532, 7.395], [6.145, 2.661, 7.933], [0.892, 7.412, 6.615], [7.179, 6.339, 8.621], [5.266, 5.982, 14.695], [1.41, 3.82, 9.387], [9.611, 9.123, 11.364], [2.012, 0.276, 8.851], [4.918, 3.121, 5.618], [3.262, 4.993, 10.919], [10.025, 1.533, 5.774], [1.76, 0.844, 10.352], [7.622, 4.651, 11.245], [5.167, 4.459, 9.301], [3.613, 2.255, 6.129], [4.732, 6.936, 9.656], [8.123, 9.41, 12.118], [2.035, 10.847, 22.872], [9.042, 9.176, 24.003], [0.302, 6.739, 22.394], [0.315, 4.793, 21.183], [9.044, 3.775, 21.753], [0.386, 1.558, 19.269], [9.051, 5.75, 22.9], [5.197, 8.194, 15.211], [5.772, 9.032, 20.228], [7.292, 7.931, 24.13], [3.768, 7.627, 20.495], [7.254, 4.897, 21.355], [5.54, 2.784, 23.577], [0.232, 9.929, 19.999], [7.603, 9.811, 19.638], [2.51, 5.754, 14.537], [5.703, 3.174, 19.615], [5.586, 11.05, 20.148], [3.783, 1.448, 23.41], [7.284, 1.448, 23.421], [5.539, 9.184, 23.996], [0.469, 7.334, 20.39], [3.8, 4.833, 21.394], [5.002, 8.677, 18.462], [6.785, 1.447, 17.679], [3.794, 10.37, 24.713], [3.9, 6.984, 16.462], [9.042, 2.78, 23.593], [0.575, 5.708, 15.142], [3.727, 10.133, 17.447], [4.034, 1.817, 19.696], [3.802, 6.742, 22.393], [5.438, 5.816, 18.931], [2.041, 2.784, 23.575], [8.474, 3.494, 19.747], [2.031, 8.277, 22.196], [7.328, 5.209, 19.189], [2.354, 5.536, 18.986], [9.024, 6.252, 19.208], [2.672, 9.785, 15.876], [2.083, 3.791, 21.718], [5.552, 5.756, 22.89], [7.318, 2.291, 21.619], [0.281, 1.446, 23.42], [5.532, 8.276, 22.19], [3.792, 7.929, 24.133], [8.353, 1.834, 13.467], [0.288, 10.366, 24.721], [3.12, 10.498, 19.715], [7.397, 1.597, 19.572], [7.281, 10.369, 24.721], [0.323, 3.447, 18.411], [2.051, 5.754, 22.891], [0.292, 7.925, 24.14], [9.109, 1.099, 18.647], [7.307, 6.74, 22.392], [2.316, 8.468, 18.289], [9.241, 8.609, 17.885], [3.972, 1.704, 17.651], [5.541, 10.849, 22.861], [3.809, 6.789, 18.565], [0.473, 3.635, 15.229], [0.383, 5.336, 18.917], [9.114, 8.335, 19.824], [5.53, 3.869, 21.844], [2.038, 9.179, 24.001], [3.949, 2.38, 21.671], [1.282, 11.373, 17.628], [0.115, 2.239, 21.508], [9.045, 8.273, 22.195], [9.036, 10.843, 22.875], [1.942, 8.943, 20.23], [0.664, 9.23, 16.893], [2.215, 2.704, 19.946], [9.204, 8.412, 14.237], [0.864, 5.719, 11.243], [5.423, 9.898, 16.293], [7.695, 10.022, 17.084], [7.272, 4.786, 17.232], [5.704, 3.174, 16.992], [6.693, 5.974, 11.142], [3.864, 4.296, 16.306], [2.196, 9.138, 13.736], [0.639, 7.931, 15.084], [7.195, 7.42, 20.427], [2.019, 3.053, 16.963], [7.388, 5.542, 15.16], [7.229, 7.944, 15.254], [9.298, 6.152, 14.313], [9.433, 10.274, 15.587], [10.162, 1.691, 14.559]]}, "notes_on_the_results": {"known_limit": "Where our DFT code holds a lanthanide's 4f shell in the core, it uses pslibrary's PAW files with an added f projector. That projector was set by agreement with VASP, so a repeat in VASP isn't wholly independent. "}, "run_times": ["melt and quench of 2 cells with the learned potential PET-MAD, 64 runs (163 atoms): 2,043 to 5,479 s each on 4 vCPUs (AMD EPYC, Intel Xeon).", "r²SCAN relaxation in our DFT code, 127 runs (163 atoms): 131 to 1,026 s each on 16 vCPUs (AMD EPYC, Intel Xeon).", "HSE06 single point in our DFT code, 4 runs (163 atoms): 568 to 912 s each on 16 vCPUs (AMD EPYC, Intel Xeon)."]}